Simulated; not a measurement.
{"defect": "a vacancy of O", "place": "4.0 Å into the amorphous Si₂N₂O from interface 1, Si(001) under Si₂N₂O", "stack": "Si₂N₂O on Si(001)", "series": ["the O vacancy in a stack of Si₂N₂O on Si(001), by its depth at interface 1, Si(001) under Si₂N₂O"], "model": "The clean cell has 244 atoms and is 11.5 × 11.5 Å in the plane. It repeats 18 Å of Si and 10 Å of amorphous Si₂N₂O, with no vacuum. In the plane the Si has r²SCAN's lattice constant (a = 5.444 Å). The film is one small, fully bonded network of about 2.9 g/cm³, which stands in for the glass. The channel's atoms with one, two and three bonds to O or N number 2, 6 and 1 at interface 1, and 2, 6 and 1 at interface 2. The cell is one of 48 networks that were annealed by switching bonds under a model of springs, with eight H atoms on chosen sorts of site. The learned potential PET-MAD relaxed the lowest, and r²SCAN chose among eight for a low energy, a clean gap, a small field in the channel and a usual density. The first choice broke bonds as it aged, and this is a later one. The cell was aged until 47 anneals and pushes with PET-MAD proposed nothing that r²SCAN put 0.01 eV lower. r²SCAN then relaxed its atoms and its period. A real interface has many local structures, and this is only one.", "method": "Plane-wave PAW DFT in our DFT code, with waves that fade out about a cutoff of 510 eV and end at 561, the one k-point (¼, ¼, ¼) and 0.01 eV of Gaussian smearing. The meta-GGA r²SCAN and the screened hybrid HSE06 each relaxed all the atoms, at a fixed lattice. The learned potential PET-MAD, which knows no charge, relaxed 48 starts near this site and proposed 16 forms. Rough neutral single points, and then the relaxed states' orbitals, suggested which charges could be stable with the Fermi level between about -1.6 and 2.7 eV on HSE06's scale below. No charge past ±4 was tried, nor past ±2 in a cell that differs from the clean one only by an O atom or an added H. r²SCAN relaxed the likeliest forms, and some that were built by rule, with the charge +2, +1 or 0. In each charge that it held, it also relaxed any new form among the lowest two that another learned potential found from those forms and 32 or more distortions. That search had two rounds, whose starts and forms are counted together, repeats included. The second had more and other distortions, and handed up to twice as many forms to r²SCAN. In the end each charge's Gaussian was moved across the layers from the defect's centre, by its fitted dipole over that charge and by 4 Å at most. The dipole was fitted again there, and that correction is the one used unless it gave a lower energy. The forms were then ranked again. HSE06 relaxed the lowest of them and further starts, with the charge +2, +1 or 0. Each charge's lowest state was then solved again, in every functional, with a free spin and a search for lower electronic states. A charge counts only if it stays at the defect. Its periodic images are removed by this study's own solution of Komsa and Pasquarello's model, with a Gaussian charge and a fitted dipole between layers of calculated permittivity, lined up at the far atoms. As a check, HSE06 relaxed each state again in a cell of twice the area, without that search. A layer's band edges are calculated apart, in the same functional on a k-mesh, and lined up by the potential at its inner atoms. They are the bulk material's, and lack a thin layer's confinement, though a monolayer's are those of the lone sheet. A crystal's have r²SCAN's shift from spin–orbit coupling, which nothing else has, and a glass's lie in the tails of its bands. No energy has vibrations or temperature.", "known_errors": "Against 10 measured levels of dangling bonds at Si and SiC under SiO₂, HSE06 was 0.58 eV off on average (28% of the gap). That failed our check, as it did no better between like cases than predicting no change. On Si its +1/0 levels were on average 0.31 eV too low (28%), and its 0/−1 levels 0.13 eV too high (12%). On SiC those of a C adatom over a second-layer C, which may not be the measured centre, were 2.01 eV too high (62%). Against 46 measured levels of main-group defects in bulk crystals, placed in the middle of such stacks' channels, HSE06 gave a value for 43, and was 0.13 eV off on average (7% of the gap). That missed our marks, but beat predicting no change between like cases. Against 24 measured levels of transition metals placed likewise, HSE06 was 0.18 eV off on average (13% of the gap). That passed our check. Against 9 measured levels in insulators, which are less surely assigned, HSE06 gave a value for 7, and was 0.54 eV off on average (8% of the insulator's calculated gap), mostly too low. That missed our marks, but beat predicting no change between like cases. Against 36 measured valence offsets at insulators, HSE06 was 0.73 eV off on average (36% of their size), mostly too low. That missed our marks, but beat predicting no change between like cases. HSE06's isotropic hyperfine couplings were a median of 22% from 9 measured ones. That missed our marks, but beat predicting no change between like cases. A 4×4 k-mesh moved r²SCAN's formation energies of seven defects by up to 0.03 eV (about 1%) in a stack on Si that is 12 Å wide, and a Si vacancy's by 0.18 eV (about 5%) in one of 11 Å. The search for forms had one round unless the method says two, and it can miss a lower one, above all in a glass. After one round, a harder search put some charge over 0.1 eV lower in r²SCAN in 18 of 70 random defects, by 0.55 eV on average (19% of those formation energies) and up to 1.3. After two, a third round did so in 8 of 50 others, by 0.47 eV on average (23% of those formation energies) and up to 1.0. A state with fewer than two unpaired electrons had our DFT code's light search for lower electronic states, and its standard one lowered none of 180 such states. In 139 defects, VASP's r²SCAN levels on the same structures differed by 0.02 eV on average (0.8% of the first layer's HSE06 gap).", "notes": ["The defect may have further levels in its own layer's wider gap, since a charge whose orbital lies in the bands of Si can't be kept on it here.", "At a level outside the gap of Si, one of the two charges would in time give its carrier to those bands. It stays at the defect here, since this thin cell's gap is wider or its own atoms hold it."], "conventions": "Edges, levels and orbitals count from each functional's own valence edge of Si, where that layer comes nearest to the defect. A formation energy has the Fermi level there, and exchanges atoms with O₂ molecules. Atoms keep their numbers in the clean stack. The near atoms' places count from the defect's centre, with z across the layers. Each is at its periodic image nearest that, so a bond may cross the cell's edge. An IAO charge is an atom's charge in our DFT code's intrinsic atomic orbitals. A distortion includes any shift of whole layers against each other, which so small a cell can exaggerate.", "the_site_in_the_clean_stack_in_HSE06": {"atoms": [{"atom": "O223", "bonds_angstrom": ["Si 1.620", "Si 1.626"], "bond_angles_degrees": [140.4], "iao_charge": -0.91}], "distances_between_its_neighbours_angstrom": [3.05]}, "band_edges_eV": {"HSE06": {"Si": {"valence": 0.0, "conduction": 1.13}, "amorphous Si₂N₂O": {"valence": -1.64, "conduction": 3.37}}, "HISS": {"Si": {"valence": 0.0, "conduction": 1.41}, "amorphous Si₂N₂O": {"valence": -1.94, "conduction": 3.94}}, "TASK": {"Si": {"valence": 0.0, "conduction": 1.0}, "amorphous Si₂N₂O": {"valence": -1.52, "conduction": 3.77}}, "r²SCAN": {"Si": {"valence": 0.0, "conduction": 0.76}, "amorphous Si₂N₂O": {"valence": -1.28, "conduction": 2.79}}, "G₀W₀ from HSE06, in the bulk crystal, on HSE06's scale, with no like correction to the defect's levels": {"known_error": "G₀W₀'s edges aren't shown to be better than the hybrids'. It has no vertex terms or vibrations, its gap of Si is 1.41 eV, or 26% over the 1.12 measured at room temperature, and a start from r²SCAN made seven crystals' gaps 6 to 15% narrower.", "Si": {"valence": -0.55, "conduction": 0.86}}}, "lowest held charges as the Fermi level rises through the gap of Si": {"HSE06": ["0"], "HISS": ["0"], "TASK": ["0"], "r²SCAN": ["0"]}, "charge_transition_levels": [{"charges": "+2/+1", "eV": {"HSE06": 0.33, "HISS": 0.49, "TASK": 0.0, "r²SCAN": -0.02}, "against Si": {"in the gap": ["HSE06", "HISS", "TASK"], "under the valence edge": ["r²SCAN"]}, "in_HSE06": {"both_charges_can_be_the_lowest": false, "mass_weighted_distortion_angstrom_root_u": 3.1, "from the edges of Si, eV": {"over_valence": 0.33, "under_conduction": 0.8}, "from the edges of amorphous Si₂N₂O, eV": {"over_valence": 1.97, "under_conduction": 3.04}, "eV in a cell of twice the area": 0.22}}, {"charges": "+2/0", "eV": {"HSE06": -0.47, "HISS": -0.3, "TASK": -0.77, "r²SCAN": -0.76}, "against Si": {"under the valence edge": ["HSE06", "HISS", "TASK", "r²SCAN"]}, "in_HSE06": {"both_charges_can_be_the_lowest": true, "mass_weighted_distortion_angstrom_root_u": 10.5, "note": "The two charges differ in their bonds, so the distortion and any relaxation energy include that rebonding, which may have a barrier.", "from the edges of Si, eV": {"over_valence": -0.47, "under_conduction": 1.59}, "from the edges of amorphous Si₂N₂O, eV": {"over_valence": 1.18, "under_conduction": 3.83}, "eV in a cell of twice the area": -0.53}}, {"charges": "+1/0", "eV": {"HSE06": -1.26, "HISS": -1.08, "TASK": -1.55, "r²SCAN": -1.49}, "against Si": {"under the valence edge": ["HSE06", "HISS", "TASK", "r²SCAN"]}, "in_HSE06": {"both_charges_can_be_the_lowest": false, "mass_weighted_distortion_angstrom_root_u": 9.5, "note": "The two charges differ in their bonds, so the distortion and any relaxation energy include that rebonding, which may have a barrier.", "from the edges of Si, eV": {"over_valence": -1.26, "under_conduction": 2.38}, "from the edges of amorphous Si₂N₂O, eV": {"over_valence": 0.38, "under_conduction": 4.63}, "eV in a cell of twice the area": -1.28}}], "U = E(q+1) + E(q−1) − 2E(q), in eV, by q": {"+1": {"HSE06": -1.59, "HISS": -1.57, "TASK": -1.55, "r²SCAN": -1.47}}, "charge_states": [{"charge": "+2", "formation_energy_eV": {"HSE06": 6.45, "HISS": 6.56, "r²SCAN": 7.21}, "in_HSE06": {"net_spin_moment_mu_B": 0, "atoms": [{"atom": "Si201", "bonds_angstrom": {"N149": 1.643, "N160": 1.647, "N150": 1.663}, "bond_angles_degrees": [112.8, 114.8, 131.7], "iao_charge": 1.55, "iao_charge_in_the_clean_stack": 1.6}, {"atom": "Si180", "bonds_angstrom": {"O235": 1.587, "N131": 1.7, "N138": 1.719, "N156": 1.901}, "bond_angles_degrees": [93.2, 107.2, 110.7, 112.7, 115.2, 115.6], "iao_charge": 1.57, "iao_charge_in_the_clean_stack": 1.65}], "distances_across_the_defect_angstrom": {"Si201–Si180": 4.62}, "new_bonds_angstrom": {"N156–Si180": 1.9}, "largest_move_of_a_host_atom_angstrom": {"within 5 Å": 1.18, "beyond": 0.21}, "included_correction_for_periodic_images_eV": 0.39, "near_atoms_angstrom": {"Si201": [-0.55, -0.12, 2.05], "N149": [-0.98, -1.66, 1.7], "N150": [-1.76, 0.98, 1.72], "N158": [2.02, -0.24, -1.77], "N151": [2.41, 1.02, 0.83], "N131": [-2.31, 0.62, -1.35], "O235": [0.12, 1.67, -2.2], "Si180": [-1.05, 0.63, -2.49], "N160": [0.89, 0.04, 2.84], "Si183": [-2.81, 1.08, 0.22], "Si195": [3.03, -0.06, -0.33], "N138": [-0.54, -0.97, -2.84], "Si216": [1.05, -1.56, -2.52], "Si215": [1.7, 1.3, -2.48], "N153": [3.04, -1.62, 0.34], "O222": [1.06, 3.26, 0.65], "Si175": [2.19, 1.19, 2.52], "N156": [-2.19, 1.19, -3.9]}}, "change of HSE06's formation energy in a cell of twice the area, eV": 0.13}, {"charge": "+1", "formation_energy_eV": {"HSE06": 6.77, "HISS": 7.05, "r²SCAN": 7.19}, "in_HSE06": {"net_spin_moment_mu_B": 1, "atoms": [{"atom": "Si201", "bonds_angstrom": {"N149": 1.703, "N160": 1.738, "N150": 1.748}, "bond_angles_degrees": [104.1, 105.5, 120.1], "iao_charge": 1.11, "iao_charge_in_the_clean_stack": 1.6}, {"atom": "Si180", "bonds_angstrom": {"O235": 1.584, "N131": 1.691, "N138": 1.721, "N156": 1.928}, "bond_angles_degrees": [92.7, 106.3, 110.8, 111.5, 115.4, 117.3], "iao_charge": 1.57, "iao_charge_in_the_clean_stack": 1.65}], "distances_across_the_defect_angstrom": {"Si201–Si180": 4.16}, "new_bonds_angstrom": {"N156–Si180": 1.93}, "largest_move_of_a_host_atom_angstrom": {"within 5 Å": 1.15, "beyond": 0.17}, "hirshfeld_spins": {"Si201": 0.59}, "hyperfine_couplings_MHz": [{"atom": "Si201", "isotope": "Si-29", "isotropic": -870.2, "principal_values": [-993.2, -809.1, -808.3]}, {"atom": "N150", "isotope": "N-14", "isotropic": 36.9, "principal_values": [33.2, 33.6, 44.0]}, {"atom": "N149", "isotope": "N-14", "isotropic": 33.8, "principal_values": [31.2, 31.5, 38.6]}, {"atom": "N160", "isotope": "N-14", "isotropic": 17.6, "principal_values": [14.0, 14.3, 24.6]}], "localised_orbitals": [{"eV": -0.63, "spin": "up", "filling": 1.0, "share_on_the_near_atoms": 0.77, "largest_shares": {"Si201": 0.46, "N150": 0.09, "N160": 0.08}}], "included_correction_for_periodic_images_eV": 0.09, "near_atoms_angstrom": {"Si201": [-0.37, -0.06, 1.58], "N149": [-0.97, -1.65, 1.71], "N150": [-1.8, 0.94, 1.7], "N158": [2.02, -0.23, -1.78], "Si180": [-1.04, 0.64, -2.47], "N131": [-2.32, 0.64, -1.36], "O235": [0.12, 1.68, -2.23], "N151": [2.53, 1.06, 0.84], "N160": [0.89, 0.07, 2.78], "Si183": [-2.79, 1.09, 0.24], "N138": [-0.53, -0.96, -2.84], "Si195": [3.04, -0.05, -0.33], "Si216": [1.06, -1.55, -2.51], "Si215": [1.71, 1.31, -2.48], "N153": [3.04, -1.61, 0.33], "O222": [1.08, 3.26, 0.65], "Si175": [2.2, 1.19, 2.52], "N156": [-2.18, 1.2, -3.92]}}, "change of HSE06's formation energy in a cell of twice the area, eV": 0.02}, {"charge": "0", "formation_energy_eV": {"HSE06": 5.52, "HISS": 5.96, "r²SCAN": 5.69}, "in_HSE06": {"net_spin_moment_mu_B": 0, "atoms": [{"atom": "Si201", "bonds_angstrom": {"N149": 1.706, "N150": 1.755, "N160": 1.77, "Si180": 2.55}, "bond_angles_degrees": [94.2, 100.0, 104.3, 106.0, 113.2, 136.4], "iao_charge": 1.13, "iao_charge_in_the_clean_stack": 1.6}, {"atom": "Si180", "bonds_angstrom": {"O235": 1.65, "N131": 1.697, "N138": 1.775, "Si201": 2.55}, "bond_angles_degrees": [95.7, 104.2, 104.8, 106.2, 115.7, 127.4], "iao_charge": 1.2, "iao_charge_in_the_clean_stack": 1.65}], "distances_across_the_defect_angstrom": {"Si201–Si180": 2.55}, "new_bonds_angstrom": {"Si180–Si201": 2.55}, "largest_move_of_a_host_atom_angstrom": {"within 5 Å": 0.3, "beyond": 0.1}, "included_correction_for_periodic_images_eV": 0.0, "near_atoms_angstrom": {"Si180": [-0.65, 0.1, -1.2], "Si201": [-0.43, -0.16, 1.33], "O235": [0.13, 1.39, -1.85], "N149": [-1.0, -1.74, 1.65], "N150": [-1.77, 0.92, 1.69], "N131": [-2.29, 0.55, -1.18], "N160": [0.88, -0.06, 2.52], "N138": [-0.5, -1.17, -2.43], "N158": [2.13, -0.32, -1.81], "N151": [2.55, 1.05, 0.75], "Si183": [-2.87, 1.11, 0.31], "Si195": [3.12, -0.08, -0.38], "Si215": [1.64, 1.24, -2.43], "Si216": [1.13, -1.66, -2.47], "Si175": [2.15, 1.13, 2.41], "O222": [1.11, 3.26, 0.64], "N153": [3.1, -1.62, 0.33]}}, "change of HSE06's formation energy in a cell of twice the area, eV": 0.0, "higher_forms_without_the_electronic_search": {"r²SCAN": [{"eV_higher": 0.26, "net_spin_moment_mu_B": 0, "new_bonds_angstrom": {"N131–Si201": 1.76, "Si180–Si207": 2.36}, "broken_bonds_angstrom": {"N131–Si207": 3.48}}, {"eV_higher": 1.16, "net_spin_moment_mu_B": 0, "new_bonds_angstrom": {"N150–Si180": 1.76, "Si181–Si201": 2.56}, "broken_bonds_angstrom": {"N150–Si181": 3.41}}]}}], "agreement_of_the_functionals": {"formation_energies_of_one_sign": "3 of 3"}, "run_times": ["r²SCAN relaxation in our DFT code, 15 runs (243 to 244 atoms): 43 to 486 s each on 16 vCPUs (AMD EPYC, Intel Xeon, Intel Xeon 6975P-C, Intel Xeon Platinum 8488C).", "search of the defect's forms with the learned potential PET-MAD, 2 runs (243 atoms): 196 to 282 s each on 16 vCPUs (Intel Xeon).", "r²SCAN single point with a search for lower states in our DFT code, 4 runs (243 to 244 atoms): 87 to 232 s each on 16 vCPUs (AMD EPYC, Intel Xeon).", "r²SCAN rough single points on the proposed forms in our DFT code, 5 runs (243 atoms): 29 to 117 s each on 16 vCPUs (AMD EPYC, AMD EPYC 9755).", "relaxations with a learned potential, and not DFT, 6 runs (243 atoms): 6 to 12 s each on one shared H100.", "HSE06 relaxation in our DFT code, 4 runs (243 to 244 atoms): 251 to 1,212 s each on 16 vCPUs (AMD EPYC, Intel Xeon, Intel Xeon 6975P-C).", "HSE06 single point with a search for lower states in our DFT code, 4 runs (243 to 244 atoms): 364 to 731 s each on 32 vCPUs (AMD EPYC, Intel Xeon).", "HISS single point with a search for lower states in our DFT code, 4 runs (243 to 244 atoms): 365 to 698 s each on 32 vCPUs (AMD EPYC, Intel Xeon).", "TASK single point with a search for lower states in our DFT code, 4 runs (243 to 244 atoms): 93 to 209 s each on 16 vCPUs (AMD EPYC, Intel Xeon).", "HSE06 relaxation in our DFT code (488 atoms): 35 s on one H200.", "HSE06 relaxation in our DFT code, 2 runs (487 atoms): 729 to 741 s each on 32 vCPUs (AMD EPYC).", "HSE06 relaxation in our DFT code (487 atoms): 65 s on one H100."]}